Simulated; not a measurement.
{"formula": "Sr3MnSi2O8", "space_group": "P-3m1", "property": "effective masses", "method": {"name": "r²SCAN+U without spin–orbit coupling or phonons, as the bare bands' conductivity masses, averaged over each edge's carriers at 300 K", "program": "The DFT code and BoltzTraP2 26.3.1"}, "notes": ["A carrier's mass is the harmonic mean over directions.", "The distance to the next band is the least at one k-point, among the states within 0.1 eV of the edge.", "The masses are averaged over magnetic domains.", "The moments are held in their order, which a real crystal may have lost at 300 K. Another order, even of nearly the same energy, can halve or double a heavy mass.", "Values are capped at 50 mₑ. A heavier mass is only rough, and the interpolation's noise can make it far too light.", "These masses can depend strongly on the U, and with the same U two codes differed by a quarter in one of our tests. Real carriers in such a crystal may hop as small polarons, which are left out.", "The remaining notes are on the crystal's structure and ground state.", "In our tests on oxides of divalent Mn or Ni, the gap in r²SCAN with a U was mostly too narrow, by up to 1.8 eV.", "r²SCAN+U can choose the wrong magnetic order, or give one to a crystal that really has none."], "caution": "Some of these results are doubtful; see the notes after them.", "structure": {"cell": {"a": 5.519, "c": 6.988}, "sites": [["Sr", "1a", 0, 0, 0], ["Sr", "2d", "1/3", "2/3", 0.3425], ["Mn", "1b", 0, 0, 0.5], ["Si", "2d", "1/3", "2/3", 0.7852], ["O", "2d", "1/3", "2/3", 0.0131], ["O", "6i", 0.1754, 0.8246, 0.6928]], "relaxed_in": "r²SCAN+U (U = 1.7 eV on Mn)", "starting_structure": "a calculated one from the Alexandria database"}, "values": {"electron_mass_mₑ": 0.45, "electron_masses_by_direction_mₑ": {"in the ab plane": 0.44, "along c": 0.48}, "electron_density_of_states_mass_mₑ": 0.44, "effective_density_of_conduction_states_at_300_K_per_cm3": 7.4e+18, "distance_to_the_next_conduction_band_of_its_spin_eV": 0.67, "hole_mass_mₑ": 5.2, "hole_masses_by_direction_mₑ": {"in the ab plane": 3.5, "along c": "over 50"}, "hole_density_of_states_mass_mₑ": 9.9, "effective_density_of_valence_states_at_300_K_per_cm3": 7.8e+20, "distance_to_the_next_valence_band_of_its_spin_eV": 0.06}, "ground_state": {"method": "r²SCAN+U", "program": "dft", "energy_above_hull_meV_per_atom": 15, "magnetic_order": "antiferromagnetic"}, "notes_on_the_results": {"notes": ["Holes: 3.48 mₑ in the ab plane and 270 along c, with a harmonic mean of 5.19. Their density-of-states mass, with all bands and valleys, is 9.86 mₑ. At the edge's own wavevector, the next band of its spin lies 0.19 eV lower. Among the states within 0.1 eV of the edge, that vertical distance falls to about 0.06 eV.", "The magnetic cell is twice as large as the crystal's primitive cell. That folds the bands, so the next band can be the same one, brought from another wavevector."], "on_the_method": {"known_error": "We have no test on magnets or on bands as narrow as its holes', whose masses depend strongly on the functional and the U, and whose real carriers often hop as small polarons."}}, "run_times": {"this_property": ["r²SCAN+U single point with band energies, 7 runs (28 atoms, 144 k-points, spin-polarised): from 25 s (bands at 1 k-point) to 2.4 min (bands at 320 k-points) on 16 vCPUs (AMD EPYC), summing to 8.8 min.", "BoltzTraP2, band interpolation and Boltzmann transport (28 atoms, 6 bands, 572 irreducible k-points): 22 s on 4 vCPUs (AMD EPYC).", "Together these used 2.4 vCPU-hours."]}}